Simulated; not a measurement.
{"formula": "Be(NH3)4Cl2", "space_group": "Pna2_1", "property": "electric field gradients and quadrupole couplings", "method": {"name": "r²SCAN+rVV10", "program": "dft", "known_error": "In our tests on 74 crystals, 83 quadrupole couplings of various elements lay typically 10% from the measured ones, and within 25% four times in five, though small ones can be far off."}, "notes": ["The gradients are for atoms at rest. Vzz is the tensor's principal value of largest size. A coupling is the size of eQVzz/h, for the isotope's tabulated quadrupole moment Q (Stone, IAEA, INDC(NDS)-0833, 2021). A site's number counts its element's sites in the structure's order.", "Our tests had no ²H, and no ¹⁴N in a molecule. Where water or a CH₃, NH₃ or NH₄ group turns, a measured coupling is an average, and can be far smaller.", "The remaining notes are on the crystal's structure and ground state.", "In a crystal of molecules, the gap in r²SCAN+rVV10 was typically 35 to 45% narrower than by G₀W₀ in our tests."], "caution": "Some of these results are doubtful; see the notes after them.", "values": {"sites": {"Be": {"Vzz_1e21_V_per_m2": 0.047, "asymmetry": 0.69, "isotope": "9Be", "quadrupole_coupling_size_MHz": 0.061, "highest_NQR_line_MHz": 0.033}, "N1": {"Vzz_1e21_V_per_m2": -5.36, "asymmetry": 0.08, "isotope": "14N", "quadrupole_coupling_size_MHz": 2.65, "highest_NQR_line_MHz": 2.04}, "N2": {"Vzz_1e21_V_per_m2": -5.43, "asymmetry": 0.11, "isotope": "14N", "quadrupole_coupling_size_MHz": 2.68, "highest_NQR_line_MHz": 2.09}, "N3": {"Vzz_1e21_V_per_m2": -5.58, "asymmetry": 0.05, "isotope": "14N", "quadrupole_coupling_size_MHz": 2.76, "highest_NQR_line_MHz": 2.1}, "N4": {"Vzz_1e21_V_per_m2": -5.17, "asymmetry": 0.15, "isotope": "14N", "quadrupole_coupling_size_MHz": 2.56, "highest_NQR_line_MHz": 2.02}, "H1": {"Vzz_1e21_V_per_m2": 3.17, "asymmetry": 0.08, "isotope": "2H", "quadrupole_coupling_size_MHz": 0.219, "highest_NQR_line_MHz": 0.168}, "H2": {"Vzz_1e21_V_per_m2": 3.29, "asymmetry": 0.07, "isotope": "2H", "quadrupole_coupling_size_MHz": 0.227, "highest_NQR_line_MHz": 0.174}, "H3": {"Vzz_1e21_V_per_m2": 3.36, "asymmetry": 0.06, "isotope": "2H", "quadrupole_coupling_size_MHz": 0.232, "highest_NQR_line_MHz": 0.178}, "H4": {"Vzz_1e21_V_per_m2": 3.35, "asymmetry": 0.08, "isotope": "2H", "quadrupole_coupling_size_MHz": 0.232, "highest_NQR_line_MHz": 0.178}, "H5": {"Vzz_1e21_V_per_m2": 3.35, "asymmetry": 0.09, "isotope": "2H", "quadrupole_coupling_size_MHz": 0.231, "highest_NQR_line_MHz": 0.179}, "H6": {"Vzz_1e21_V_per_m2": 3.51, "asymmetry": 0.06, "isotope": "2H", "quadrupole_coupling_size_MHz": 0.243, "highest_NQR_line_MHz": 0.186}, "H7": {"Vzz_1e21_V_per_m2": 3.06, "asymmetry": 0.07, "isotope": "2H", "quadrupole_coupling_size_MHz": 0.212, "highest_NQR_line_MHz": 0.162}, "H8": {"Vzz_1e21_V_per_m2": 3.05, "asymmetry": 0.07, "isotope": "2H", "quadrupole_coupling_size_MHz": 0.211, "highest_NQR_line_MHz": 0.162}, "H9": {"Vzz_1e21_V_per_m2": 3.16, "asymmetry": 0.08, "isotope": "2H", "quadrupole_coupling_size_MHz": 0.219, "highest_NQR_line_MHz": 0.168}, "H10": {"Vzz_1e21_V_per_m2": 3.09, "asymmetry": 0.06, "isotope": "2H", "quadrupole_coupling_size_MHz": 0.214, "highest_NQR_line_MHz": 0.163}, "H11": {"Vzz_1e21_V_per_m2": 3.48, "asymmetry": 0.05, "isotope": "2H", "quadrupole_coupling_size_MHz": 0.24, "highest_NQR_line_MHz": 0.183}, "H12": {"Vzz_1e21_V_per_m2": 3.43, "asymmetry": 0.05, "isotope": "2H", "quadrupole_coupling_size_MHz": 0.237, "highest_NQR_line_MHz": 0.181}, "Cl1": {"Vzz_1e21_V_per_m2": -0.63, "asymmetry": 0.9, "Vzz_axis": "at 82° to the line to its nearest atom, an H", "isotope": "35Cl", "quadrupole_coupling_size_MHz": 1.24, "highest_NQR_line_MHz": 0.697}, "Cl2": {"Vzz_1e21_V_per_m2": 0.75, "asymmetry": 0.85, "Vzz_axis": "at 16° to the line to its nearest atom, an H", "isotope": "35Cl", "quadrupole_coupling_size_MHz": 1.49, "highest_NQR_line_MHz": 0.829}}}, "structure": {"cell": {"a": 9.271, "b": 11.74, "c": 6.61}, "sites": [["Be", "4a", 0.2447, 0.0773, 0.0013], ["N", "4a", 0.0583, 0.0944, 0.0078], ["N", "4a", 0.1783, 0.6237, 0.7233], ["N", "4a", 0.1892, 0.6592, 0.3078], ["N", "4a", 0.2143, 0.4357, 0.4647], ["H", "4a", 0.0035, 0.0186, 1.0095], ["H", "4a", 0.0263, 0.1385, 0.1334], ["H", "4a", 0.0231, 0.1379, 0.8835], ["H", "4a", 0.0738, 0.6485, 0.7022], ["H", "4a", 0.0795, 0.656, 0.2959], ["H", "4a", 0.134, 0.404, 0.5533], ["H", "4a", 0.1754, 0.559, 0.8279], ["H", "4a", 0.186, 0.4179, 0.3177], ["H", "4a", 0.2172, 0.7424, 0.3338], ["H", "4a", 0.1974, 0.8855, -0.0064], ["H", "4a", 0.2322, 0.6895, 0.7894], ["H", "4a", 0.2673, 0.1401, 0.6703], ["Cl", "4a", 0.0319, 0.1819, 0.5002], ["Cl", "4a", 0.1487, 0.3887, 0.9851]], "relaxed_in": "r²SCAN+rVV10", "starting_structure": "a calculated one from the Materials Project"}, "ground_state": {"method": "r²SCAN+rVV10", "program": "dft", "energy_above_hull_meV_per_atom": 0, "magnetic_order": "none"}, "notes_on_the_results": {"notes": ["By Löwdin's projections, Cl1's p orbital along the axis of Vzz holds 1.92 electrons, and the two across it 1.90 each on average; Cl2's p orbital along the axis of Vzz holds 1.89 electrons, and the two across it 1.91 each on average. These counts move charge from anions to cations, so they compare only between sites with like neighbours, and to about 0.03 electron. In our tests an imbalance of under 0.2 electron followed the gradient poorly.", "Where the asymmetry is near 1, Vzz's sign and axis say little."]}, "run_times": {"this_property": ["r²SCAN+rVV10 single point with electric field gradients (76 atoms, 60 k-points): 23 s on 16 vCPUs (AMD EPYC).", "r²SCAN+rVV10 single point (76 atoms, 60 k-points): 38 s on 16 vCPUs (AMD EPYC).", "Together these used 16 vCPU-minutes."]}}